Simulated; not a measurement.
{"formula": "CaLaFe2O6", "space_group": "Pmn2_1", "property": "band gap", "method": {"name": "HSE06, without phonons or spin–orbit coupling", "program": "dft", "known_error": "In our tests HSE06 and r²SCAN disagreed on which magnets are half-metals, as on Co₂MnSi and Co₂FeSi, and we have no test of one spin's gap against measurement."}, "notes": ["HSE06 exaggerates a metal's splitting of the spins, and can make a half-metal of one that really has no such gap, or no moments.", "The calculation keeps the crystal's symmetry, so it could miss a gap that needs orbitals or charges to order, or atoms to pair.", "The remaining notes are on the crystal's structure and ground state.", "r²SCAN+U can choose the wrong magnetic order, or give one to a crystal that really has none."], "caution": "The crystal's structure or ground state is in some doubt; see the notes after the results.", "structure": {"cell": {"a": 7.706, "b": 5.479, "c": 5.45}, "sites": [["Ca", "2a", 0, 0.2104, 0], ["La", "2a", 0, 0.7232, 0.4864], ["Fe", "4b", 0.2493, 0.2505, 0.4914], ["O", "2a", 0, 0.2612, 0.5667], ["O", "2a", 0, 0.7657, 0.9279], ["O", "4b", 0.2105, 0.4638, 0.2057], ["O", "4b", 0.216, 0.9698, 0.2707]], "relaxed_in": "r²SCAN+U (U = 2.5 eV on Fe)", "starting_structure": "a calculated one from the Materials Project"}, "values": {"band_gap_eV": 0.0, "gap_of_one_spin_eV": 2.88, "sizes_of_the_largest_moments_within_atomic_spheres_μB": {"Fe": 3.8, "O": 0.14}}, "ground_state": {"method": "r²SCAN+U", "program": "dft", "energy_above_hull_meV_per_atom": 8, "band_gap_eV": 0.0, "magnetic_order": "ferromagnetic", "kind_of_order_is_decided_in_this_method": false}, "notes_on_the_results": {"notes": ["It is a half-metal in HSE06: the minority spin has a gap of 2.88 eV, with the Fermi level about 1.4 eV above the gap's lower edge.", "In r²SCAN+U it is a half-metal too.", "The remaining notes are on the crystal's structure and ground state.", "The magnetic order is undecided, since the lowest states are too close to rank with confidence.", "The crystal comes out as a metal with its U, which suits insulators: a U favours moments, and an order of charges or orbitals that would open a gap can be missed."]}, "run_times": {"this_property": ["HSE06 single point with band energies, 2 runs (20 atoms, 64 k-points, bands at 3 k-points, spin-polarised): 2.0 to 2.1 min each on 16 vCPUs (AMD EPYC).", "PBEsol+U single point, 2 runs (20 atoms, 18 k-points, spin-polarised): 14 s each on 4 vCPUs (AMD EPYC).", "PBEsol+U search for the lowest filling of the orbitals (20 atoms, 18 k-points, spin-polarised, light settings): 20 s on 4 vCPUs (AMD EPYC).", "Together these used 70 vCPU-minutes."]}}